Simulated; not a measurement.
{"formula": "Sr5Co2N4", "space_group": "P4/ncc", "property": "phonon spectrum", "method": {"name": "harmonic phonons by finite displacements in r²SCAN", "program": "The DFT code for the forces and phonopy 4.13 for the interpolation, with our own scripts for the force constants and sums", "known_error": "In our tests of r²SCAN on magnetic insulators, mostly with a U, the highest optical frequency at Γ, without any longitudinal shift, was typically 1% from the measured one and at worst 35% (17 crystals), and the entropy, which lacks the spins' part, up to 22% too low (4)."}, "notes": ["The force constants are from frozen waves at 6 distinct wavevectors, on a superlattice that is at least 17 Å across.", "The LO–TO splitting is from Born charges and ε∞ found by perturbation theory with PBEsol+U, on the crystal as relaxed in PBEsol+U, with a U of 3.32 eV on Co, so the longitudinal modes and the highest frequency are less sure than the rest.", "The optical frequencies at Γ are without the shift of the longitudinal modes.", "The sums over the modes are given whether or not the crystal survives to each temperature, and leave out anharmonicity, thermal expansion and the spins' part.", "An instability between the calculated wavevectors could be missed, as could a weak one to a uniform strain.", "The Debye temperature is that of a Debye spectrum with the same mean frequency, and can lie far from the usual one, which rests on the sound waves.", "The dispersion's lines are in the reciprocal axes of the conventional cell, and run from Γ up to the wave that doubles the primitive cell. A point with * is interpolated, which is least sure for the lowest branches, and can make a real mode imaginary. At ζ = 0 the longitudinal modes have their shift for that direction. Only the lowest and the highest modes are listed, and … stands for the rest.", "The remaining notes are on the crystal's structure and ground state.", "r²SCAN can choose the wrong magnetic order, or give one to a crystal that really has none."], "caution": "The crystal's structure or ground state is in some doubt; see the notes after the results.", "values": {"has_imaginary_modes": false, "highest_frequency_cm-1": 718, "optical_frequencies_at_gamma_cm-1": [61, 61, 67, 67, 70, 77, 77, 81, 84, 88, 88, 89, 90, 94, 94, 94, 95, 96, 97, 97, 100, 102, 102, 105, 107, 107, 108, 114, 114, 119, 120, 120, 121, 121, 122, 126, 126, 127, 127, 128, 129, 129, 132, 132, 132, 132, 134, 137, 141, 141, 142, 142, 145, 146, 149, 149, 153, 160, 166, 167, 167, 169, 171, 171, 177, 178, 178, 180, 183, 183, 186, 186, 188, 189, 190, 191, 191, 193, 194, 200, 205, 208, 216, 216, 217, 217, 221, 222, 222, 222, 230, 230, 234, 266, 268, 271, 278, 324, 328, 335, 335, 336, 343, 349, 349, 352, 352, 369, 369, 371, 375, 384, 389, 637, 641, 644, 644, 651, 651, 651, 655, 655, 660, 660, 662, 662, 667, 687, 698], "highest_longitudinal_frequency_at_gamma_cm-1": 718, "frequencies_at_zone_boundary_cm-1": {"Z": [33, 33, 33, 33, 64, 64, 78, 78, 81, 81, 81, 81, 86, 86, 86, 86, 86, 86, 96, 96, 97, 97, 102, 102, 105, 105, 105, 105, 108, 108, 110, 110, 110, 110, 120, 120, 120, 120, 120, 120, 120, 120, 128, 128, 134, 134, 134, 134, 137, 137, 144, 144, 146, 146, 146, 146, 149, 149, 151, 151, 164, 164, 164, 164, 167, 167, 168, 168, 182, 182, 182, 182, 189, 189, 189, 189, 191, 191, 198, 198, 202, 202, 207, 207, 208, 208, 217, 217, 217, 217, 225, 225, 225, 225, 231, 231, 270, 270, 279, 279, 326, 326, 340, 340, 340, 340, 340, 340, 362, 362, 362, 362, 373, 373, 387, 387, 644, 644, 649, 649, 649, 649, 657, 657, 657, 657, 660, 660, 674, 674, 712, 712], "X": [46, 46, 50, 50, 67, 67, 72, 72, 76, 76, 83, 83, 87, 87, 90, 90, 90, 90, 93, 93, 98, 98, 101, 101, 105, 105, 106, 106, 112, 112, 113, 113, 116, 116, 117, 117, 119, 119, 125, 125, 128, 128, 130, 130, 131, 131, 132, 132, 137, 137, 141, 141, 142, 142, 145, 145, 149, 149, 155, 155, 155, 155, 156, 156, 175, 175, 175, 175, 179, 179, 180, 180, 185, 185, 187, 187, 189, 189, 195, 195, 196, 196, 208, 208, 216, 216, 217, 217, 220, 220, 224, 224, 232, 232, 236, 236, 265, 265, 266, 266, 326, 326, 331, 331, 348, 348, 355, 355, 357, 357, 367, 367, 376, 376, 382, 382, 637, 637, 647, 647, 651, 651, 651, 651, 658, 658, 665, 665, 666, 666, 684, 684], "M": [56, 56, 60, 60, 66, 66, 71, 71, 74, 74, 80, 80, 80, 80, 83, 83, 92, 92, 92, 92, 98, 98, 102, 102, 109, 109, 111, 111, 112, 112, 114, 114, 114, 114, 121, 121, 121, 121, 125, 125, 129, 129, 130, 130, 131, 131, 132, 132, 139, 139, 143, 143, 144, 144, 148, 148, 149, 149, 150, 150, 155, 155, 163, 163, 165, 165, 166, 166, 177, 177, 180, 180, 183, 183, 188, 188, 189, 189, 192, 192, 199, 199, 205, 205, 213, 213, 217, 217, 221, 221, 224, 224, 232, 232, 240, 240, 266, 266, 271, 271, 328, 328, 333, 333, 348, 348, 359, 359, 360, 360, 365, 365, 374, 374, 378, 378, 637, 637, 644, 644, 647, 647, 656, 656, 659, 659, 666, 666, 667, 667, 679, 679], "R": [57, 57, 57, 57, 60, 60, 60, 60, 83, 83, 83, 83, 90, 90, 90, 90, 94, 94, 94, 94, 97, 97, 97, 97, 105, 105, 105, 105, 109, 109, 109, 109, 117, 117, 117, 117, 122, 122, 122, 122, 127, 127, 127, 127, 131, 131, 131, 131, 135, 135, 135, 135, 147, 147, 147, 147, 152, 152, 152, 152, 157, 157, 157, 157, 169, 169, 169, 169, 180, 180, 180, 180, 190, 190, 190, 190, 193, 193, 193, 193, 203, 203, 203, 203, 216, 216, 216, 216, 222, 222, 222, 222, 234, 234, 234, 234, 266, 266, 266, 266, 328, 328, 328, 328, 353, 353, 353, 353, 358, 358, 358, 358, 379, 379, 379, 379, 646, 646, 646, 646, 654, 654, 654, 654, 661, 661, 661, 661, 674, 674, 674, 674], "A": [66, 66, 66, 66, 70, 70, 70, 70, 75, 75, 75, 75, 76, 76, 76, 76, 94, 94, 94, 94, 95, 95, 95, 95, 111, 111, 111, 111, 114, 114, 114, 114, 119, 119, 119, 119, 124, 124, 124, 124, 129, 129, 129, 129, 134, 134, 134, 134, 142, 142, 142, 142, 143, 143, 143, 143, 150, 150, 150, 150, 156, 156, 156, 156, 158, 158, 158, 158, 184, 184, 184, 184, 186, 186, 186, 186, 195, 195, 195, 195, 198, 198, 198, 198, 215, 215, 215, 215, 224, 224, 224, 224, 237, 237, 237, 237, 268, 268, 268, 268, 330, 330, 330, 330, 352, 352, 352, 352, 369, 369, 369, 369, 369, 369, 369, 369, 646, 646, 646, 646, 654, 654, 654, 654, 661, 661, 661, 661, 670, 670, 670, 670]}, "dispersion_cm-1": {"(ζ, 0, 0)": {"ζ = 0": [0, 0, 0, 61, 61, 67, 67, 70, 77, 78, 81, 84, 88, 88, 89, 90, 94, 94, 95, "…", 661, 662, 662, 667, 687, 698], "ζ = 1/4*": [24, 26, 42, 63, 65, 66, 66, 70, 70, 80, 80, 87, 88, 89, 89, "…", 663, 667, 673, 680, 694], "ζ = 1/2": [46, 46, 50, 50, 67, 67, 72, 72, 76, 76, 83, 83, 87, 87, 90, 90, 90, 90, 93, 93, 98, 98, 101, 101, 105, 105, 106, 106, 111, 111, "…", 651, 651, 658, 658, 665, 665, 666, 666, 684, 684]}, "(ζ, ζ, 0)": {"ζ = 0": [0, 0, 0, 61, 61, 67, 67, 70, 77, 78, 81, 84, 88, 88, 89, 90, 94, 94, 95, "…", 661, 662, 662, 667, 687, 698], "ζ = 1/4*": [32, 33, 60, 64, 66, 67, 68, 68, 74, 76, 77, 80, 86, 88, 90, "…", 665, 666, 674, 674, 690], "ζ = 1/2": [56, 56, 60, 60, 66, 66, 71, 71, 74, 74, 80, 80, 80, 80, 83, 83, 92, 92, 92, 92, 98, 98, 102, 102, 109, 109, 111, 111, 112, 112, "…", 656, 656, 659, 659, 666, 666, 667, 667, 679, 679]}, "(0, 0, ζ)": {"ζ = 0": [0, 0, 0, 61, 61, 67, 67, 70, 77, 77, 81, 84, 88, 88, 89, 90, 94, 94, 94, 95, 97, 97, 97, "…", 662, 662, 667, 687, 698, 718], "ζ = 1/4*": [17, 17, 34, 49, 49, 72, 76, 76, 80, 80, 81, 83, 85, 87, 87, 88, 90, 90, 94, 95, 96, "…", 661, 661, 669, 681, 704, 716], "ζ = 1/2": [33, 33, 33, 33, 64, 64, 78, 78, 81, 81, 81, 81, 86, 86, 87, 87, 87, 87, 95, 95, 97, 97, 102, 102, 105, 105, 105, 105, 108, 108, 110, 110, 110, 110, 120, 120, 120, 120, 120, 120, 120, 120, 128, 128, "…", 649, 649, 649, 649, 657, 657, 657, 657, 661, 661, 674, 674, 712, 712]}}, "density_of_states": {"bin_width_cm-1": 40, "percent_of_modes": [1, 7, 19, 20, 14, 11, 3, 0, 7, 5, 0, 0, 0, 0, 0, 0, 11, 1]}, "mean_frequency_cm-1": 234, "mean_frequency_by_element_cm-1": {"Sr": 127, "Co": 204, "N": 382}, "debye_temperature_of_the_mean_frequency_K": 448, "widest_gap_cm-1": 247, "branch_groups": [{"branches": 96, "range_cm-1": [0, 246], "kinetic_energy_percent": {"Sr": 62, "Co": 22, "N": 16}}, {"branches": 4, "range_cm-1": [263, 283], "kinetic_energy_percent": {"N": 93}}, {"branches": 16, "range_cm-1": [323, 389], "kinetic_energy_percent": {"N": 95}}, {"branches": 16, "range_cm-1": [636, 718], "kinetic_energy_percent": {"N": 86, "Co": 14}}], "zero_point_energy_meV_per_atom": 43.4, "vibrational_free_energy_meV_per_atom": {"50 K": 43, "100 K": 40, "200 K": 23, "298 K": -3, "600 K": -124, "1000 K": -342}, "vibrational_entropy_J_per_K_mol_atoms": {"50 K": 2.9, "100 K": 9.8, "200 K": 21.5, "298 K": 29.7, "600 K": 45.9, "1000 K": 58.3}, "isochoric_heat_capacity_J_per_K_mol_atoms": {"50 K": 6.3, "100 K": 13.6, "200 K": 19.5, "298 K": 21.8, "600 K": 24.0, "1000 K": 24.6}, "isochoric_specific_heat_at_298_K_J_per_g_K": 0.392, "mean_on_site_force_constant_N_per_m": {"Sr": 95, "Co": 225, "N": 150}, "rms_displacement_along_one_axis_at_298_K_Å": {"Sr": 0.094, "Co": 0.09, "N": 0.107}, "rms_displacement_along_one_axis_at_0_K_Å": {"Sr": 0.042, "Co": 0.044, "N": 0.066}, "rms_displacement_by_axis_at_298_K_Å": {"Sr": {"c": 0.095, "perpendicular to c": 0.093}, "Co": {"c": 0.084, "perpendicular to c": 0.093}, "N": {"c": 0.093, "perpendicular to c": 0.113}}}, "structure": {"origin_choice": 2, "cell": {"a": 8.659, "c": 12.354}, "sites": [["Sr", "4c", 0.25, 0.25, 0.1542], ["Sr", "16g", 0.0765, 0.6324, 0.0987], ["Co", "8f", 0.0908, 0.9092, 0.25], ["N", "16g", 0.0479, 0.6415, 0.8873]], "relaxed_in": "r²SCAN", "starting_structure": "a measured one from the Crystallography Open Database"}, "ground_state": {"method": "r²SCAN", "program": "dft", "energy_above_hull_meV_per_atom": 0, "magnetic_order": "antiferromagnetic"}, "notes_on_the_results": {"notes": ["The zone's boundary is listed only where a wave doubles the cell. The softest mode there has 74% of its kinetic energy on Sr and 17% on Co, and moves the atoms mostly perpendicular to c.", "The forces are those of its calculated antiferromagnetic order at 0 K.", "The remaining notes are on the crystal's structure and ground state.", "Without a U, the gap in r²SCAN of a compound with moments on an open d shell can be several times too narrow."]}, "run_times": {"this_property": ["r²SCAN single point, 80 runs (spin-polarised): from 2.0 min (44 atoms, 64 k-points) to 13 min (88 atoms, 32 k-points) on 16 vCPUs, summing to 11 h.", "PBEsol+U single point, 2 runs (44 atoms, 18 k-points, spin-polarised): 78 to 95 s each on 4 vCPUs (AMD EPYC).", "PBEsol+U single point, 2 runs (44 atoms, spin-polarised): 65 s (75 k-points) and 70 s (64 k-points) on 16 vCPUs (AMD EPYC).", "PBEsol+U search for the lowest filling of the orbitals (44 atoms, 4 k-points, spin-polarised, light settings): 48 s on 4 vCPUs (AMD EPYC).", "PBEsol+U relaxation (44 atoms, 36 k-points, spin-polarised, 5 steps): 94 s on 16 vCPUs (AMD EPYC).", "PBEsol+U single point with band energies, 3 runs (44 atoms, 75 k-points, spin-polarised): from 78 s (bands at 6 k-points) to 2.8 min (bands at 43 k-points) on 16 vCPUs (AMD EPYC), summing to 5.5 min.", "PBEsol+U DFPT permittivity and Born charges with their ground state (44 atoms, 75 k-points, 144-point k-mesh for the field's response in a reduced basis, spin-polarised): 27 min on 32 vCPUs (Intel Xeon).", "phonopy, phonon spectrum and thermal properties from given force constants (44 atoms): 7 s on 4 vCPUs (AMD EPYC).", "phonopy, phonon density of states from given force constants (44 atoms): 3 s on 4 vCPUs (AMD EPYC).", "phonopy, phonon dispersion from given force constants (44 atoms): 2 s on 4 vCPUs (AMD EPYC).", "Together these used 190 vCPU-hours."]}}